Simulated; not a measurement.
{"formula": "Cs2EuV4O12", "space_group": "P4/mmm", "property": "Mössbauer parameters", "of": {"nucleus": "151Eu"}, "method": {"name": "r²SCAN", "program": "dft", "known_error": "In our tests its isomer shifts missed 26 measured ones by 1.3 mm/s on average, of a range of 14."}, "notes": ["The parameters are for atoms at rest. Velocities are for the γ ray of 21.54 keV. The coupling is eQVzz, for the ground level's tabulated quadrupole moment Q of +903 mb (Stone, IAEA, INDC(NDS)-0833, 2021).", "The isomer shift is against EuF₃, from the density at the nucleus by a straight line that is fitted to the measured shifts of 26 sites. It spreads the shifts of Eu(II) about half as widely again as they are measured. For Eu(III) it has held only in oxides and a fluoride. Beside Cl and Br, r²SCAN left that ion partly divalent, and its shift 4 mm/s too low. We haven't compared this nucleus's calculated couplings with measured ones.", "Spin–orbit coupling is left out, which can move the gradients at and beside Eu. In our tests it moved some heavy elements' by next to nothing, and Bi's in Bi₂Se₃ by over half.", "The gradients are those of the magnetic state, whose order, uneven filling of the orbitals or slight distortion can give a site a gradient or an asymmetry that the structure's symmetry forbids.", "In a metal, Eu that is really trivalent or of intermediate valence can come out too nearly divalent, with a shift that is several mm/s too low.", "The remaining notes are on the crystal's structure and ground state.", "r²SCAN can make the volume of a compound of divalent Eu 5% too small.", "r²SCAN can choose the wrong magnetic order in a metal."], "caution": "The crystal's structure or ground state is in some doubt; see the notes after the results.", "structure": {"cell": {"a": 7.825, "c": 5.572}, "sites": [["Cs", "2e", 0, 0.5, 0.5], ["Eu", "1b", 0, 0, 0.5], ["V", "4j", 0.2737, 0.2737, 0], ["O", "4n", 0.237, 0.5, 0], ["O", "8r", 0.1893, 0.1893, 0.244]], "relaxed_in": "r²SCAN", "starting_structure": "a guess, made by putting other elements into another crystal's structure, and relaxing or resizing it with learned potentials"}, "values": {"sites": {"Eu": {"isomer_shift_mm_per_s": -8.8, "quadrupole_coupling_mm_per_s": null}}}, "ground_state": {"method": "r²SCAN", "program": "dft", "energy_above_hull_meV_per_atom": 14, "magnetic_order": "ferromagnetic"}, "notes_on_the_results": {"notes": ["At Eu the calculation gives a quadrupole coupling eQVzz of −2.11 mm/s, from Vzz = −1.68 along c and η = 0, with Vzz in 10²¹ V/m².", "No quadrupole coupling is given as a value, since the f shell isn't half full, and this calculation can't be relied on for which of its orbitals are filled.", "No hyperfine field is given, since in our tests at Eu and Gd its contact part was 3 to 8 times the whole measured field.", "The remaining notes are on the crystal's structure and ground state.", "r²SCAN puts europium's filled 4f states too high, which often closes a gap, and then makes its magnetic order unreliable. In that functional the crystal's electrons nearly fill whole bands, so the real one may well be a semiconductor."]}, "run_times": {"this_property": ["r²SCAN single point with electric field gradients, 2 runs (19 atoms, spin-polarised): 78 s (250 k-points) and 3.2 min (512 k-points) on 16 vCPUs (Intel Xeon)."]}}